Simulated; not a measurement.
{"formula": "EuMn2O3", "space_group": "P-3m1", "property": "relaxed structure and formation energy", "method": {"name": "r²SCAN+U (U = 1.7 eV on Mn)", "program": "dft", "known_error": "On oxides and halides with a U in our tests, it missed measured formation enthalpies by 0.03 eV per atom and volumes by 1% on average. Its competing phases and elements may have used any of our builds. Put on one zero, their energies agreed within 0.13 meV per atom in nine of ten, but about one magnetic run in fifty ended in another state."}, "notes": ["A learned potential took the relaxation's first steps, and DFT finished it. No distortion of lower symmetry was looked for, except any that an order of spins or orbitals brings, so the crystal may be unstable against one.", "The hull is built from a list of measured and predicted phases of these elements, in the same method. Most of those were relaxed by a learned potential and then loosely by DFT, which in a few left the potential's cell as it was.", "The energies of the metals with a U, and of O₂, F₂ and Cl₂, each have a shift that is fitted to measured formation enthalpies.", "A label such as O1 counts that element's sites, in the structure's order.", "The formation energy is relative to distorted bcc Eu (antiferromagnetic in r²SCAN), Mn's fitted energy and O₂'s fitted energy.", "r²SCAN can make the volume of a compound of divalent Eu 5% too small.", "r²SCAN+U can choose the wrong magnetic order, or give one to a crystal that really has none."], "caution": "Some of these results are doubtful; see the notes after them.", "values": {"formation_energy_eV_per_atom": -2.27, "energy_above_hull_meV_per_atom": 100, "band_gap_eV": 0.0, "states_at_fermi_level_per_eV_per_atom": 0.22, "unenhanced_sommerfeld_coefficient_mJ_per_K2_per_mol_of_atoms": 0.51, "density_g_per_cm3": 6.86, "volume_Å3_per_atom": 12.51, "magnetic_order": "antiferromagnetic", "kind_of_order_is_decided_in_this_method": true, "net_moment_μB_per_formula_unit": 0.0, "dimensions_of_bonding": 3, "is_polar": false, "nearest_neighbours_Å": {"Mn–O": 2.26, "Eu–O": 2.45}, "neighbours": {"Eu": "6 O at 2.45 Å and 6 Eu at 3.30 Å [EuO₆ octahedron, angles 85 to 95°]", "Mn": "6 O (3 at 2.26 and 3 at 2.27 Å) [MnO₆ octahedron, angles 86 to 94°]", "O1": "6 Mn at 2.26 Å", "O2": "3 Mn at 2.27 Å and 3 Eu at 2.45 Å"}, "shortest_distances_of_other_pairs_Å": {"Mn–Mn": 3.09, "Eu–Mn": 3.35}, "lowest_mixture_of_other_formulas": [{"formula": "MnO", "space_group": "Fm-3m", "share_of_atoms": 0.611, "formation_energy_eV_per_atom": -1.97, "structure_is_from": "the Materials Project"}, {"formula": "Eu6O7", "space_group": "C2/m", "share_of_atoms": 0.361, "formation_energy_eV_per_atom": -3.23, "structure_is_from": "our own calculations"}, {"formula": "Mn", "share_of_atoms": 0.028}], "energy_above_that_mixture_meV_per_atom": 100}, "structure": {"cell": {"a": 3.3, "c": 7.956}, "sites": [["Eu", "1a", 0, 0, 0], ["Mn", "2d", "1/3", "2/3", 0.3469], ["O", "1b", 0, 0, 0.5], ["O", "2d", "1/3", "2/3", 0.807]], "relaxed_in": "r²SCAN+U (U = 1.7 eV on Mn)", "before_relaxation": {"source": "a calculated one from the Open Quantum Materials Database", "space_group": "P-3m1", "cell": {"a": 3.276, "c": 7.9}, "sites": [["Eu", "1a", 0, 0, 0], ["Mn", "2d", "1/3", "2/3", 0.342], ["O", "1b", 0, 0, 0.5], ["O", "2d", "1/3", "2/3", 0.8141]]}}, "notes_on_the_results": {"notes": ["The states at the Fermi level are averaged over about 0.1 eV. Its bands overlap so little that this average may be what gives it most of them, so they and the Sommerfeld coefficient are only rough.", "Through its 6 O, Eu shares edges with 6 Eu and 6 Mn, and corners with 6 Mn. Through its 6 O, Mn shares edges with 3 Eu and 9 Mn, and corners with 3 Eu and 3 Mn (Mn–O–Mn 180°).", "Another structure of this formula, one built by analogy in space group Immm, lies 33 meV per atom below the crystal. That structure has a formation energy of −2.304 eV per atom and 13.0 Å³ per atom, and is listed with 6 atoms in its primitive cell. On its own mesh of k-points, that structure's gap is zero in r²SCAN+U (a full calculation may find another magnetic order, and a gap that differs by about 1 eV).", "The lowest calculated mixture of competing phases rests on the fitted energy of Mn, with which that metal's compounds are usually off by 0.1 eV for each of its atoms, and seldom by over 0.3. Alloys and other metal-rich compounds of Mn are left out in r²SCAN+U, and one of them might lower the mixture.", "Occupations of the d shells' natural orbitals, out of 1 for each spin, with U = 1.7 eV on Mn: Mn, majority 0.99 × 5 and minority 0.09 × 2, 0.04 × 3.", "The electrons with a U may settle in several states, and this is the lowest that a search found in this cell.", "Any gap is under 0.05 eV, as the valence and conduction bands touch or nearly do. r²SCAN puts europium's filled 4f states too high, which often closes a gap. In that functional the crystal's electrons nearly fill whole bands, so the real one may well be a semiconductor."]}, "run_times": {"relaxation_and_ground_state": ["The learned potential PET-OMat, first guess at the structure, which DFT may not use (6 atoms): 7 s on 4 vCPUs (AMD EPYC).", "r²SCAN+U single point, 11 runs (spin-polarised): from 4 s (12 atoms, 36 k-points, light settings) to 22 s (12 atoms, 200 k-points, light settings) on 4 vCPUs, summing to 2.1 min.", "r²SCAN+U single point, 6 runs (12 atoms, spin-polarised): from 6 s (200 k-points, light settings) to 23 s (900 k-points) on 16 vCPUs, summing to 77 s.", "r²SCAN+U search for the lowest filling of the orbitals, 2 runs (spin-polarised, light settings): 6 s (12 atoms, 25 k-points) and 75 s (6 atoms, 50 k-points) on 4 vCPUs.", "r²SCAN+U relaxation, 2 runs (spin-polarised): 10 s (6 atoms, 605 k-points, 6 steps) and 18 s (12 atoms, 288 k-points, 5 steps) on 16 vCPUs (Intel Xeon).", "r²SCAN+U single point with band energies, 3 runs (12 atoms, 900 k-points, spin-polarised): from 11 s (bands at 182 k-points) to 20 s (bands at 49 k-points) on 16 vCPUs, summing to 49 s.", "Together these used 55 vCPU-minutes."]}}